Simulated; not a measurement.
{"formula": "Ag2Au6Si", "space_group": "P-62m", "property": "electric field gradients and quadrupole couplings", "method": {"name": "r²SCAN", "program": "dft", "known_error": "These runs use's own PAW data, which differ from the ground state's."}, "notes": ["The gradients are for atoms at rest. Vzz is the tensor's principal value of largest size. A coupling is the size of eQVzz/h, for the isotope's tabulated quadrupole moment Q (Stone, IAEA, INDC(NDS)-0833, 2021). A site's number counts its element's sites in the structure's order.", "Spin–orbit coupling is left out, which can move the gradients at and beside Au. In our tests it moved some heavy elements' by next to nothing, and Bi's in Bi₂Se₃ by over half."], "caution": "Some of these results are doubtful; see the notes after them.", "structure": {"cell": {"a": 7.989, "c": 2.831}, "sites": [["Ag", "2c", "1/3", "2/3", 0], ["Au", "3f", 0.2697, 0, 0], ["Au", "3g", 0.6039, 0, 0.5], ["Si", "1b", 0, 0, 0.5]], "relaxed_in": "r²SCAN", "starting_structure": "a calculated one from the Alexandria database"}, "values": {"sites": {"Ag": {"Vzz_1e21_V_per_m2": 3.34, "asymmetry": 0.0}, "Au1": {"Vzz_1e21_V_per_m2": -10.4, "asymmetry": 0.71, "Vzz_axis": "along c (towards a neighbouring Au)", "isotope": "197Au", "quadrupole_coupling_size_MHz": 137, "highest_NQR_line_MHz": 74.3}, "Au2": {"Vzz_1e21_V_per_m2": -9.93, "asymmetry": 0.43, "Vzz_axis": "along c (towards a neighbouring Au)", "isotope": "197Au", "quadrupole_coupling_size_MHz": 131, "highest_NQR_line_MHz": 67.7}, "Si": {"Vzz_1e21_V_per_m2": 1.37, "asymmetry": 0.0}}}, "ground_state": {"method": "r²SCAN", "program": "dft", "energy_above_hull_meV_per_atom": 77, "magnetic_order": "none"}, "notes_on_the_results": {"notes": ["At Au1, a coarser mesh of k-points changes the gradient by 6%.", "By Löwdin's projections in the DFT code, Au1's d orbitals hold 9.68 electrons, and dxy + dx²−y² − (dxz + dyz)/2 − dz² is +0.02, with z along the axis of Vzz; Au2's d orbitals hold 9.79 electrons, and dxy + dx²−y² − (dxz + dyz)/2 − dz² is +0.02, with z along the axis of Vzz. These counts move charge from anions to cations, so they compare only between sites with like neighbours, and to about 0.03 electron. A positive imbalance makes Vzz more positive, but uneven p orbitals, which aren't counted, often outweigh it.", "The gradient at Au1 and Au2 is less sure than the known error says. Those of linear gold(I) were 11 to 38% too small, and those of square-planar gold(III) up to 1.9 mm/s off, most of all where the measured one is near zero.", "At Ag and Si, a coarser mesh of k-points may change the gradient by up to a quarter, or by 0.04 × 10²¹ V/m² where it is small."]}, "run_times": {"this_property": ["r²SCAN single point with electric field gradients (9 atoms, 3,509 k-points): 3.2 min on 4 vCPUs (Intel Xeon).", "r²SCAN single point with electric field gradients on a coarser k-mesh as a check (9 atoms, 1,408 k-points): 90 s on 4 vCPUs (Intel Xeon).", "r²SCAN single point (9 atoms, 833 k-points): 40 s on 4 vCPUs (Intel Xeon).", "Together these used 21 vCPU-minutes."]}}